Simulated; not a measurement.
{"formula": "Ba4NpZr3O12", "space_group": "Im-3m", "property": "Mössbauer parameters", "of": {"nucleus": "237Np"}, "method": {"name": "r²SCAN", "program": "dft", "known_error": "In our tests its isomer shifts missed 6 measured ones by 6 mm/s on average, of a range of 92."}, "notes": ["The parameters are for atoms at rest. They are calculated with harder PAW data than usual. Velocities are for the γ ray of 59.54 keV. They are calculated without the U, on the structure and in the magnetic order that r²SCAN+U gave. The coupling is eQVzz, for the ground level's tabulated quadrupole moment Q of +3886 mb (Stone, IAEA, INDC(NDS)-0833, 2021).", "The isomer shift is against NpAl₂, from the density at the nucleus by a straight line that is fitted to the measured shifts of 6 sites. So few sites, of which only one is in a metal, make the known error itself unsure. The one of Np(VI) was missed by 16 mm/s when it was left out of the fit. We haven't compared this nucleus's calculated couplings with measured ones.", "Spin–orbit coupling is left out, which can move the gradients at and beside Np. In our tests it moved some heavy elements' by next to nothing, and Bi's in Bi₂Se₃ by over half.", "The gradients are those of the magnetic state, whose order, uneven filling of the orbitals or slight distortion can give a site a gradient or an asymmetry that the structure's symmetry forbids.", "The remaining notes are on the crystal's structure and ground state.", "The ground state's moments on neptunium are the spins alone, without the orbital moments that spin–orbit coupling brings. The real moments on neptunium, and their order, may be quite different, or they may vanish.", "With spin–orbit coupling a gap in r²SCAN+U is usually too narrow, so it needn't be nearer the real one than the gap without.", "r²SCAN+U can choose the wrong magnetic order, or give one to a crystal that really has none."], "caution": "The crystal's structure or ground state is in some doubt; see the notes after the results.", "values": {"sites": {"Np": {"isomer_shift_mm_per_s": -14, "quadrupole_coupling_mm_per_s": null}}}, "structure": {"cell": {"a": 8.529}, "sites": [["Ba", "8c", 0.25, 0.25, 0.25], ["Np", "2a", 0, 0, 0], ["Zr", "6b", 0, 0.5, 0.5], ["O", "12d", 0.25, 0, 0.5], ["O", "12e", 0.2581, 0, 0]], "relaxed_in": "r²SCAN+U (U = 1 eV on Np)", "starting_structure": "a calculated one from the Alexandria database"}, "ground_state": {"method": "r²SCAN+U", "program": "dft", "energy_above_hull_meV_per_atom": 22, "magnetic_order": "antiferromagnetic"}, "notes_on_the_results": {"notes": ["At Np the calculation gives a quadrupole coupling eQVzz of −0.03 mm/s, from Vzz = −0.014 along ⟨100⟩ (towards a neighbouring O) and η = 0.14, with Vzz in 10²¹ V/m².", "No quadrupole coupling is given as a value, since the f shell may be partly filled, and this calculation can't be relied on for which of its orbitals are filled.", "No hyperfine field is given, since at Np it usually comes mostly from the 5f electrons' orbital moment, which needs spin–orbit coupling.", "The structure's symmetry would allow no gradient at Np, but the magnetic order, or a distortion too slight to be shown, breaks that symmetry.", "The remaining notes are on the crystal's structure and ground state.", "The spins lie 7.4 Å or more apart and hardly couple, so they would be paramagnetic at all but the lowest temperatures.", "The electrons with a U may settle in several states, and this is the lowest that a search found in this cell.", "The ground state's band edges weren't searched for again with spin–orbit coupling, so its gap with that may be too wide."]}, "run_times": {"this_property": ["r²SCAN single point, 2 runs (40 atoms, spin-polarised): 28 s (75 k-points) and 33 s (18 k-points) on 16 vCPUs.", "r²SCAN single point with electric field gradients (40 atoms, 75 k-points, spin-polarised, 800 eV cutoff): 2.1 min on 16 vCPUs (Intel Xeon).", "Together these used 50 vCPU-minutes."]}}